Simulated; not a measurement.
{"formula": "Ag2CdSiTeSe3", "space_group": "Cm", "property": "a calculation that gave no result", "of": {"calculation": "a switching path"}, "method": {"name": "a switching path, for the crystal as relaxed in r²SCAN+rVV10", "program": "The DFT code for the ground state"}, "notes": ["The remaining notes are on the crystal's structure and ground state.", "r²SCAN+rVV10 puts Cu's and Ag's filled d levels too high, so such a compound's gap is typically 0.6 to 1.1 eV too narrow, and can close."], "structure": {"cell": {"a": 8.453, "b": 8.272, "c": 7.328, "beta": 124.04}, "sites": [["Ag", "4b", 0, 0.2284, 0], ["Cd", "2a", 0.4725, 0, 0.4823], ["Si", "2a", 0.965, 0, 0.4795], ["Te", "2a", 0.3234, 0, 0.7419], ["Se", "2a", 0.8543, 0, 0.7006], ["Se", "4b", 0.3675, 0.2787, 0.2518]], "relaxed_in": "r²SCAN+rVV10", "starting_structure": "a calculated one from the Open Quantum Materials Database"}, "ground_state": {"method": "r²SCAN+rVV10", "program": "dft", "energy_above_hull_meV_per_atom": 62, "magnetic_order": "none"}, "notes_on_the_results": {"notes": ["The polarisation would be the change from a reference, a non-polar structure halfway to the reversed crystal, and each one that DFT was given couldn't be relaxed, or changed too far as it relaxed. The search found only far references, which take a large shear, or a shift of over 1.2 Å for some atom or 0.56 Å as a root mean square. A real crystal may well not switch by so long a route."]}, "run_times": {"this_calculation": ["r²SCAN+rVV10 relaxation, 3 runs (8 atoms): from 19 s (6×6×6 k-mesh, 6 steps) to 36 s (8×8×8 k-mesh, 10 steps) on 16 vCPUs (AMD EPYC), summing to 89 s.", "r²SCAN+rVV10 single point (8 atoms, 8×8×8 k-mesh): 14 s on 16 vCPUs (AMD EPYC).", "Together these used 27 vCPU-minutes."]}}